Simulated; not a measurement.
{"formula": "Mg5PtAu6", "space_group": "Immm", "property": "Bader charges", "method": {"name": "r²SCAN, with Bader's analysis of the density", "program": "our DFT code", "known_error": "In our tests on over 100 crystals, our DFT code's and VASP's mean charges of an element differed by 0.01 e in the median, and by about 0.3 e at most, in perchlorates, where our DFT code's match a calculation with all the electrons."}, "notes": ["Sites are numbered by element in the order of the structure's list, and are given only where an element's atoms differ by 0.05 e or more.", "A Bader charge is not an oxidation state: in a salt it's usually smaller, and in an alloy it also counts how the atoms share the space.", "Our own script averages the atoms' charges, and gives any maximum of the density on a bond between two like atoms of a non-metal or metalloid to those atoms.", "Electrons between the atoms, as in an electride, count as an atom's unless the density has a maximum there.", "The values leave out spin–orbit coupling."], "structure": {"cell": {"a": 4.367, "b": 7.158, "c": 13.1}, "sites": [["Mg", "2a", 0, 0, 0], ["Mg", "4i", 0, 0, 0.3507], ["Mg", "4j", 0.5, 0, 0.1744], ["Pt", "2d", 0.5, 0, 0.5], ["Au", "4h", 0, 0.2734, 0.5], ["Au", "8l", 0, 0.2401, 0.1686]], "relaxed_in": "r²SCAN", "starting_structure": "a calculated one from the Alexandria database"}, "values": {"mean_charges_e": {"Mg": 1.63, "Pt": -0.7, "Au": -1.24}, "charges_of_unlike_sites_e": {"Au1": -1.14, "Au2": -1.29}, "mean_basin_volumes_Å3": {"Mg": 5.5, "Pt": 21.5, "Au": 25.9}}, "ground_state": {"method": "r²SCAN", "program": "our DFT code", "energy_above_hull_meV_per_atom": 47, "magnetic_order": "none"}, "run_times": {"this_property": ["Our DFT code, r²SCAN single point with Bader charges (12 atoms, 480 k-points): 9 s on 16 vCPUs (AMD EPYC)."]}}